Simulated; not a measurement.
{"formula": "Rb4PaPu3S8", "space_group": "R-3m", "property": "magnetic ground state among collinear orders", "method": {"name": "r²SCAN+rVV10", "program": "dft", "known_error": "On compounds of Ce, Yb and the actinides in our tests, it told rightly whether a magnet has a net moment or is an antiferromagnet in 29 of 41, and gave moments to 30 of 43 that have no magnetic order."}, "notes": ["The moments are spins alone, and a site's is that within a sphere whose radius is about 0.4 of its atom's shortest bond.", "A label such as S1 counts that element's sites, in the structure's order.", "The values with spin–orbit coupling rest on a further run, with no atom moved and the spins started along c. All the others leave it out. A small change in an actinide's spin doesn't show that the coupling matters little.", "The polarisation is averaged over about 0.1 eV.", "Few compounds of Pa have been made, so a missing competing phase is likelier than usual.", "A partly filled 5f shell has several states in r²SCAN, and a calculation can end in one that is up to 0.1 eV per atom above the lowest, with another gap and another ranking of the magnetic orders.", "The moments on protactinium and plutonium are the spins alone, without the orbital moment, which opposes the spin and is usually as large or larger. The real moments on protactinium and plutonium, and their order, may be quite different, or they may vanish. With five 5f electrons plutonium's real moment is about 1 μB at most, and with six it is zero, so a larger spin here doesn't mean a larger real moment.", "r²SCAN+rVV10 can give a metal moments that are too large, or that the real one lacks, and can choose the wrong order."], "caution": "Some of these results are doubtful; see the notes after them.", "structure": {"cell": {"a": 8.328, "c": 22.739}, "sites": [["Rb", "3a", 0, 0, 0], ["Rb", "9e", 0.5, 0, 0], ["Pa", "3b", 0, 0, 0.5], ["Pu", "9d", 0.5, 0, 0.5], ["S", "6c", 0, 0, 0.2324], ["S", "18h", 0.1621, 0.8379, 0.5652]], "relaxed_in": "r²SCAN+rVV10", "starting_structure": "a calculated one from the Alexandria database"}, "values": {"magnetic_order": "ferromagnetic", "kind_of_order_is_decided_in_this_method": false, "net_moment_μB_per_formula_unit": 17.0, "magnetisation_T": 0.44, "site_moments_μB": {"Pa": 1.02, "Pu": 4.93, "S1": -0.06, "S2": -0.05}, "spin_polarisation_at_fermi_level_percent": 100, "whole_band_gap_of_the_insulating_spin_eV": 3.22, "with_spin_orbit": {"sizes_of_spin_moments_μB": {"Pa": 0.93, "Pu": 4.73}, "net_spin_moment_μB_per_formula_unit": 16.46}, "without_it_on_the_same_k_points": {"sizes_of_spin_moments_μB": {"Pa": 1.02, "Pu": 4.93}, "net_spin_moment_μB_per_formula_unit": 17.0}, "list_of_orders": [{"order": "parallel spins", "energy_meV_per_magnetic_atom": 0}, {"order": "spins opposed in none of the Pa–Pu pairs at 4.16 Å and all at 7.95 Å", "energy_meV_per_magnetic_atom": 0.4}, {"order": "spins opposed in 1/3 of the Pa–Pu pairs at 4.16 Å and 1/6 at 7.95 Å", "energy_meV_per_magnetic_atom": 18.2}, {"order": "spins opposed in 1/3 of the Pa–Pu pairs at 4.16 Å and 1/3 at 7.95 Å", "energy_meV_per_magnetic_atom": 18.3}, {"order": "spins opposed in all of the Pa–Pu pairs at 4.16 Å and none at 7.95 Å", "energy_meV_per_magnetic_atom": 19.2}]}, "ground_state": {"method": "r²SCAN+rVV10", "program": "dft", "energy_above_hull_meV_per_atom": 0}, "notes_on_the_results": {"notes": ["By their coarse meshes of k-points, the list's energies can be several meV off.", "The magnetic order is undecided, since the lowest states are too close to rank with confidence. One of them has opposed spins and no net moment, and the values are for another.", "This is the lowest state found from 12 collinear starts. The list's distances and energies, per Pa or Pu atom, are from rougher runs with fewer k-points, on the structure relaxed from parallel spins. With the full k-points, and relaxed only where that promised a gain, the best other state lies 0.4 meV per Pa or Pu atom higher. The list leaves out further states, from +23 up.", "The ground state's Fermi level lies less than 0.1 eV above a gap of about 0.4 eV, with 1 electron between them for every 16 atoms. It is a half-metal, with its gap in the minority spin. r²SCAN puts the filled 5f levels of protactinium and plutonium too high and the empty ones too low, which can close a gap, and then makes its magnetic order and spin polarisation unreliable."]}}